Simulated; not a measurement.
{"material": "amorphous Ta₄₈Hf₂₆Al₁₅Nb₁₁ oxide", "nominal_atomic_percent": {"Al": 4.66, "Hf": 8.07, "Nb": 3.42, "O": 68.94, "Ta": 14.91}, "how_its_cells_were_made": "The learned potential PET-MAD-S 1.6 cooled 6 melts of about 100 atoms (starting temperature 4000 to 4400 K) at 88 to 98 K/ps, with its pressure corrected to DFT's, to 45% of their starting temperature, and then to 300 K in a few ps. VASP, in r²SCAN+rVV10 without spin, then relaxed each glass's atoms and volume at 0 K. Springs kept the hot anions from pairing. So fast a quench leaves more disorder than a real glass has, and the composition may really crystallise or unmix.", "cell": "Number 6 of 6. One cell's values scatter about the glass's.", "atoms_in_the_cell": {"Al": 5, "Hf": 8, "Nb": 4, "O": 71, "Ta": 15}, "structure": {"method": "A learned potential's quench, last relaxed in r²SCAN+rVV10 by our DFT code.", "cubic_cell_side_angstrom": 11.18, "positions_angstrom": {"Al": [[5.33, 6.64, 3.47], [11.01, 7.64, 4.95], [0.88, 10.28, 3.34], [9.42, 2.81, 0.89], [7.88, 8.2, 4.25]], "Hf": [[6.15, 2.9, 3.9], [5.82, 3.77, 7.47], [1.2, 8.78, 7.52], [6.71, 9.13, 1.58], [9.3, 9.87, 6.99], [10.08, 8.59, 1.74], [3.35, 1.54, 9.22], [8.97, 2.18, 7.4]], "Nb": [[8.66, 10.55, 9.98], [3.69, 2.29, 5.51], [10.8, 7.06, 10.19], [8.28, 4.93, 9.92]], "O": [[7.03, 0.31, 10.1], [8.9, 4.43, 0.37], [5.6, 7.62, 2.09], [2.76, 0.6, 5.58], [5.08, 3.76, 5.58], [1.56, 8.26, 5.49], [10.51, 8.33, 6.51], [5.24, 4.89, 3.16], [9.39, 10.65, 2.7], [2.25, 3.41, 9.73], [2.18, 7.01, 7.88], [2.58, 9.9, 3.56], [3.1, 9.52, 6.89], [5.22, 8.47, 8.34], [1.91, 0.95, 10.7], [2.6, 2.74, 1.38], [0.61, 10.53, 1.64], [9.23, 6.97, 4.8], [10.61, 10.7, 10.32], [3.06, 9.72, 0.42], [4.54, 4.74, 0.4], [4.25, 2.31, 7.53], [9.48, 7.21, 0.25], [6.38, 4.18, 9.43], [0.2, 10.61, 6.92], [3.79, 2.77, 3.69], [5.61, 2.66, 1.92], [5.94, 11.05, 1.49], [8.33, 8.1, 2.54], [6.83, 9.75, 3.63], [4.22, 10.84, 9.04], [5.68, 9.08, 10.95], [3.99, 7.33, 4.38], [1.07, 4.63, 7.48], [8.41, 9.25, 8.72], [6.56, 10.95, 7.04], [11.02, 8.86, 3.63], [7.01, 5.38, 6.94], [9.58, 5.94, 9.09], [7.53, 1.31, 3.84], [9.61, 4.59, 6.17], [7.69, 4.15, 4.24], [6.75, 6.82, 4.55], [10.67, 2.22, 10.99], [2.01, 9.47, 9.35], [1.71, 1.31, 7.98], [5.38, 1.21, 4.97], [0.23, 0.47, 4.33], [5.05, 9.79, 5.44], [7.16, 2.52, 6.8], [6.9, 6.36, 10.41], [1.15, 5.82, 10.18], [3.85, 7.08, 10.23], [8.83, 3.38, 8.93], [2.61, 5.25, 2.55], [4.18, 5.05, 8.53], [10.72, 2.32, 6.3], [0.44, 4.18, 1.16], [1.94, 2.99, 5.75], [4.78, 1.96, 10.53], [8.5, 9.62, 0.46], [0.57, 5.95, 4.89], [10.93, 8.34, 8.91], [8.83, 0.37, 5.62], [9.77, 2.32, 2.54], [7.94, 9.22, 5.7], [7.93, 1.98, 0.65], [10.98, 6.68, 2.35], [9.2, 0.46, 8.28], [0.5, 8.4, 0.27], [0.23, 3.71, 3.9]], "Ta": [[4.96, 9.99, 7.45], [1.14, 10.22, 11.0], [9.53, 0.91, 3.7], [1.03, 1.01, 6.32], [0.73, 5.16, 2.74], [6.81, 10.99, 5.07], [1.25, 2.75, 0.03], [6.22, 1.33, 0.43], [0.25, 4.26, 5.74], [2.22, 5.4, 8.7], [3.28, 8.93, 4.95], [5.2, 5.69, 10.15], [8.04, 5.53, 5.4], [4.03, 9.02, 10.21], [3.95, 3.91, 2.06]]}}, "density": {"method": "The volume that VASP's r²SCAN+rVV10 gave after the learned potential's quench.", "known_error": "It was 4% from the measured density (root mean square) in 45 oxide glasses and dense films.", "g_per_cm3": 6.87}, "thermal_conductivity": {"method": "Calculated by the harmonic theory of Allen and Feldman, in r²SCAN+rVV10 without spin, by our plane-wave PAW DFT code. That relaxed the cell's atoms again at its volume, to 0.003 eV/Å, and found its force constants by perturbation theory, at 500 eV and Γ. They were interpolated to 4×4×4 wavevectors, with the long-ranged forces of the Born charges. A mode's diffusivity sums its couplings to the others by the heat flux, and we gave that sum's delta function a Gaussian's standard deviation of 1.1 meV, which is four spacings of the lower half of the modes. The modes have Bose–Einstein statistics, and the structure is frozen at every temperature. Anharmonicity, the long free paths of sound waves, any electrons' heat and a film's interfaces are left out.", "known_error": "It usually reads low, and it failed its check on films. For about 55 bulk oxide glasses at room temperature, it gave a median 0.8 of the measured value, and 0.65 to 1.1 for eight in ten. About a quarter of those were measured as diffusivities, which we multiplied by our own heat capacities. For 19 oxide and nitride films the median was 0.8 too, but that range was 0.5 to 1.6, and it predicted the changes between one laboratory's films no better than assuming none. In–Zn and In–Ga–Zn oxides read 0.45 to 0.75, and no oxide of Hf or Zr could be checked. Other temperatures are nearly unchecked, and the cold values can be much lower still, as Si₃N₄'s was at 100 K.", "at_300_k_w_per_m_k": 0.71, "along_x_y_and_z_at_300_k_w_per_m_k": [0.799, 0.642, 0.689], "by_temperature_w_per_m_k": {"100 K": 0.364, "150 K": 0.492, "200 K": 0.586, "250 K": 0.657, "300 K": 0.71, "400 K": 0.78, "500 K": 0.821, "600 K": 0.846}}, "dielectric_response": {"method": "Perturbation theory in r²SCAN+rVV10 by our DFT code, on a shifted 2×2×2 mesh, with the ions' part from the harmonic modes at Γ. One soft mode can dominate that part in a cell.", "known_error": "These weren't themselves checked against measurements. In 356 oxide cells both constants were a median 2% above those of a method in VASP, whose static constant erred by about 25% against measured oxides. That one was 1.6 to 1.8 times too high for five of nine films with much La or Zr, and only 0.4 to 0.6 of the four highest measured constants, those of Nb₂O₅, SrTa₂O₆, LaLuO₃ and a bismuth borate.", "electronic_dielectric_constant": 3.99, "static_dielectric_constant": 22.9, "mean_born_charges_e": {"Al": 3.31, "Hf": 5.24, "Nb": 5.69, "O": -2.34, "Ta": 5.68}}, "run_times": ["r²SCAN+rVV10 relaxation, perturbation theory with a field and Allen–Feldman sums in our DFT code (103 atoms): 686 s on 16 vCPUs (AMD EPYC)."]}